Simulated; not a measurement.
{"formula": "Ba3Rh2O9", "space_group": "R-3c", "property": "band gap", "method": {"name": "HSE06, without phonons or spin–orbit coupling", "program": "dft", "known_error": "In our one test on a magnet of a 4d or 5d metal HSE06's gap was about 2 eV wider than the measured one, and in 44 magnetic insulators of 3d metals it missed by 0.7 eV on average."}, "notes": ["Coordinates of k are in the reciprocal axes of the conventional cell.", "The remaining notes are on the crystal's structure and ground state.", "r²SCAN can choose the wrong magnetic order, or give one to a crystal that really has none."], "caution": "The crystal's structure or ground state is in some doubt; see the notes after the results.", "structure": {"cell": {"a": 10.002, "c": 13.884}, "sites": [["Ba", "18e", 0.3337, 0, 0.25], ["Rh", "12c", 0, 0, 0.1494], ["O", "18e", 0.851, 0, 0.25], ["O", "36f", 0.0007, 0.1625, 0.4132]], "relaxed_in": "r²SCAN", "starting_structure": "a calculated one from the Alexandria database"}, "values": {"band_gap_eV": 2.17, "gap_type": "direct", "valence_top_at": "zone-boundary point k = (0, 0.5, 1)", "conduction_bottom_at": "zone-boundary point k = (0, 0.5, 1)", "least_direct_gap_eV": 2.17}, "ground_state": {"method": "r²SCAN", "program": "dft", "energy_above_hull_meV_per_atom": 0, "band_gap_eV": 1.06, "magnetic_order": "antiferromagnetic"}, "notes_on_the_results": {"notes": ["The remaining notes are on the crystal's structure and ground state.", "The ground state leaves out spin–orbit coupling, which is strong on Rh, and can change or remove the moments, and with them the order and any gap."]}, "run_times": {"this_property": ["HSE06 single point with band energies (28 atoms, 3×3×3 k-mesh, bands at 3 k-points, spin-polarised): 2.3 min on 16 vCPUs (AMD EPYC)."]}}